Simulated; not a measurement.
{"step": "WOF4* + H* → WOF3* + HF*", "covered_by": "H*, 9 in the cell, or 7.2 a nm²", "face": "tetragonal WSi₂(112)", "about": "Part of a network of reactions for the thermal atomic layer deposition of WSi2 on itself. The slab was cut from the crystal at rev-vdW-DF2's lattice (a = 3.226, c = 7.858 Å), and is 8.4 Å thick, with its lowest 57% of atoms held and Si outermost. In rev-vdW-DF2 it had the lowest surface energy of 19 endings of 9 low-index faces that aren't polar, each in its smallest cell, at chemical potentials midway between those of the film's equilibria with its two neighbouring solids. In rev-vdW-DF2's tests of this slab with Cl, CO and an adatom, a finer k-mesh than the energies' moved an energy of adsorption by up to 0.005 eV (0.3%), a wider cell (where the site was the same) by 0.04 eV (2.4%), and more held layers by 0.09 eV (5.5%), where the percentages are of those energies' mean size. Its outer atoms shift off their symmetric places, in patterns that lie within 0.02 eV a cell of one another. The film is taken to be this form of the crystal, though it may grow in another, or be amorphous.", "method": "Plane-wave PAW DFT in our DFT code. rev-vdW-DF2 made the structures and vibrations, from starts that learned potentials proposed, and r²SCAN+rVV10, optB88-vdW and RPBE are single points on those structures. optB88-vdW is close kin to rev-vdW-DF2, so their agreement shows little. RPBE has no dispersion, so it binds large fragments too weakly, to the slab and to each other. A star marks what is adsorbed. Energies are electronic, with no zero-point energy unless they say so. PET-MAD ran with D3 dispersion. The slab is W24Si60, with its lowest 48 atoms held, in a cell of 1.24 nm² by 27.5 Å, with a dipole correction. Its k-mesh is 2×2 shifted for structures and 3×3 for energies, which are extrapolated from a Gaussian smearing of 0.2 eV. Each energy had a search for lower electronic states. rev-vdW-DF2's also tested for a magnet, and the other methods have spin only where it found one. In a bond or a structure the slab's atoms are marked (s) and the layer's (l), and z is from the slab's highest atom under the layer alone. Atoms count as bonded within 1.22 times the sum of their covalent radii plus 0.1 Å, and hollows of different stacking aren't told apart. Wavenumbers are with the slab held still, so by the reduced mass the stretch of a bond to one of its atoms is too low, by up to about half where that atom is much the lighter. The layer is held still too, so the stretch of a heavy atom's bond to one of its light atoms can be several times too low. The layer's copies are spectators, and whatever the equation names is added to them. Every structure has that same count, which stay whole on the slab but are arranged anew, and its energy is taken against the layer alone, as its own search arranged it, which needn't be the lowest way. What is added can squeeze the spectators into the rest of a small cell, which can cost more than on a wide face at this coverage. Only a metal atom that is added, bare or in a complex, may bond to spectators, and not if one of its ligands is their like. Any other bond to one counts as another species, and so as another step. Whether such a layer would form, or last at a process's temperature, isn't tested here. Each reactant and product is at its lowest found, in a cell of its own with the whole layer. But WOF4* was sought by landing the free molecule, so a lower form may lie behind a barrier. A path may pass through such a form, and the values still count from the given one.", "the_layer_alone_in_rev-vdW-DF2": {"copies_by_their_bonds": {"H to 1 Si": 6, "H to 1 W": 3}}, "search": "The learned potential PET-MAD began 18 scans and 40 guesses with the bonds half made, tried tops in 64 further arrangements of the spectators, and refined the lowest. DFT tried 3 of its lowest paths, and a lower one may exist. Moves between sites, of the spectators too, are taken to be faster than the step.", "known_errors": ["Against 15 barriers of small molecules on Ru, Rh, Ir and NiAl, derived from measurements (three are those of functionals that match molecular beams, one of them RPBE), the mean absolute error was 0.41 eV (46% of the mean size) in rev-vdW-DF2, 0.50 (55%) in r²SCAN+rVV10, 0.35 (39%) in optB88-vdW and 0.16 (18%) in RPBE. On average rev-vdW-DF2 put the 7 from the gas 0.56 eV (77%) too low, the 5 splittings on the surface 0.29 eV (31%) too low and the 3 recombinations 0.28 eV (22%) too high. In rev-vdW-DF2, 29 differences between them of over 0.2 eV (0.87 on average) were 58% off, and 86% had the right sign. So rev-vdW-DF2 missed our pass mark (0.2 eV and 25%, with differences under 50% off and 85% right in sign). RPBE met it. Trends between faces are barely tested. No measured case had a halogen, a precursor or a large ligand, or was on Mo or a silicide.", "In all 26 whole reactions that were checked against tabulated enthalpies (of metal halides, carbonyls and RuO₄), all four methods put the way from the gaseous precursor to the film too far uphill, by a mean 1.6 to 1.9 eV a molecule (47% to 57% of the mean size). Their spread doesn't show this error, and how it's shared among the steps is unknown.", "That check is of clean faces. Among spectators only two values were checked, water's binding among O on Ru and CO's barrier to burning among O on Rh (with 0.44 of a layer, against the measured 0.5), and the mean absolute error was 0.18 eV (20% of the mean size) in rev-vdW-DF2, 0.33 (37%) in r²SCAN+rVV10, 0.18 (21%) in optB88-vdW and 0.27 (30%) in RPBE. These are too few for a pass.", "A lower arrangement may exist. A fragment that is no step's reactant has seldom had such a start.", "Of 161 random states and tops on covered faces, a search twice as long from another seed found one lower by over 0.1 eV for 29 (18%), by 1.12 eV at most, and only a higher one for 25. It found one for 1 of the 2 that had none.", "In 14 random cases with no spin in the narrower cells, VASP's r²SCAN+rVV10 gave the saddles' heights over their two ends within 0.008 eV of this program's on average (1.0% of their mean size), and 0.04 eV at worst."], "outcome": "The top is a saddle that was converged on DFT's forces, with a negative curvature along its mode. DFT relaxations from its two sides gave the structures before and after it. Those could stop at 0.05 eV/Å, so either may be a shelf and no true minimum.", "top_above_the_reactants_eV": {"covered": {"rev-vdW-DF2": 1.41, "r²SCAN+rVV10": 1.47, "optB88-vdW": 1.51, "RPBE": 1.62, "range": "0.21 eV, 14% of their mean size (0.10 eV without RPBE)"}, "clean": {"rev-vdW-DF2": 1.55, "r²SCAN+rVV10": 1.6, "optB88-vdW": 1.65, "RPBE": 1.77}}, "rise_of_the_top_from_the_clean_face_eV": {"rev-vdW-DF2": 0.15, "r²SCAN+rVV10": 0.16, "optB88-vdW": 0.21, "RPBE": 0.2, "range": "0.06 eV, 33% of their mean size (0.06 eV without RPBE)", "signs": "agree"}, "rates": {"about": "By transition-state theory, at kT/h over the highest in free energy of the top and the two sides, with no tunnelling, diffusion or count of equivalent paths. Where two fragments meet, a constant is per site, and is to be multiplied by both coverages. The adsorbate's atoms vibrate harmonically on a rigid slab, with imaginary modes and those under 50 cm⁻¹ raised to that, which understates the entropy of what is loosely bound. They leave out the layer's own vibrations and the entropy of its arrangements. The products apart have no energy here, so no rise to them is counted.", "°C": [200, 300, 400], "forward": {"rev-vdW-DF2_zero_point_change_to_the_top_eV": -0.12, "rev-vdW-DF2_prefactor_over_the_top_at_300_°C_per_s": "8.8e+12", "log10_rate_constant_per_s": {"rev-vdW-DF2": [-0.9, 1.6, 3.3], "r²SCAN+rVV10": [-1.5, 1.1, 2.9], "optB88-vdW": [-2.0, 0.7, 2.6], "RPBE": [-3.1, -0.2, 1.8], "range": [2.2, 1.8, 1.5], "range_without_RPBE": [1.1, 0.9, 0.7]}}}, "in_rev-vdW-DF2": {"apart": {"WOF4*": "no bond to the slab", "H*": "H to 1 Si"}, "along_the_path": {"before": {"eV_against_the_top_on_the_structures_mesh": -1.27, "parting_W1–F2_Å": 1.88, "forming_F2–H7_Å": 3.34, "bonded": "W to 1 Si; H to 1 W"}, "top": {"eV_against_the_top_on_the_structures_mesh": 0.0, "parting_W1–F2_Å": 2.17, "forming_F2–H7_Å": 1.15, "bonded": "W to 1 Si"}, "after": {"eV_against_the_top_on_the_structures_mesh": -0.47, "parting_W1–F2_Å": 4.05, "forming_F2–H7_Å": 0.95, "bonded": "W to 1 Si"}}, "at_the_top": {"bonds_to_the_slab_Å": {"W1–Si(s)": [2.76]}, "own_bonds_Å": {"W1–F2": 2.17, "W1–F3": 1.87, "W1–F4": 1.85, "W1–F5": 1.88, "W1–O6": 1.71, "F2–H7": 1.15}, "bader_charge_e": -0.13, "bader_charges_e": {"W1": 2.79, "F2": -0.69, "F3": -0.62, "F4": -0.59, "F5": -0.63, "O6": -0.75, "H7": 0.36}, "work_function_eV": {"the_layer_alone": 4.82, "with_it": 5.47}, "wavenumbers_cm-1": "715i 13 27 39 51 80 111 140 185 212 253 264 270 380 466 615 636 683 690 846 966", "to_the_nearest_spectators_Å": ["F2–H(l) 2.71", "F3–H(l) 2.85", "F5–H(l) 2.92"], "structure_Å": "W1 0.00 0.00 2.71; F2 -1.58 -1.30 1.99; F3 -1.21 1.39 2.37; F4 1.29 1.24 3.18; F5 1.34 -1.28 2.40; O6 -0.60 -0.68 4.17; H7 -1.74 -1.49 0.86; Si(s) 0.10 -0.07 -0.04; H(l) -3.22 -3.39 1.50; H(l) -3.30 3.10 1.48; H(l) 3.19 -3.34 1.48"}}, "notes": ["WOF4* is bound differently on the clean face (W to 1 Si), so the two faces' values are of unlike states."], "run_times": ["a search for a fragment's layers with the learned potential PET-MAD (113 atoms): 2,451 s on 16 vCPUs (AMD EPYC).", "anneals by molecular dynamics, and relaxations with a learned potential, and not DFT (93 atoms): 118 s on one shared H100.", "relaxations with a learned potential, and not DFT (93 atoms): 2 s on one shared H100.", "rev-vdW-DF2 relaxation of a slab in our DFT code, 5 runs (93 atoms): 58 to 190 s each on 16 vCPUs (AMD EPYC, Intel Xeon).", "rev-vdW-DF2 single point on a slab in our DFT code, with a search for lower electronic states, 4 runs (93 to 100 atoms): 25 to 419 s each on 16 vCPUs (AMD EPYC, Intel Xeon).", "a search for a fragment's poses with the learned potential PET-MAD (90 atoms): 1,081 s on 16 vCPUs (AMD EPYC).", "a search for a step's saddles with the learned potential PET-MAD, 2 runs (91 to 100 atoms): 1,923 to 3,165 s each on 16 vCPUs (AMD EPYC, Intel Xeon).", "a search for a fragment's poses among spectators with the learned potential PET-MAD (99 atoms): 350 s on 16 vCPUs (AMD EPYC).", "rev-vdW-DF2 search for a saddle and its ends in our DFT code, with the learned potential PET-MAD choosing the steps (100 atoms): 2,624 s on 16 vCPUs (Intel Xeon).", "r²SCAN+rVV10 single point on a slab in our DFT code, with a search for lower electronic states, 2 runs (93 to 100 atoms): 112 to 192 s each on 16 vCPUs (AMD EPYC, Intel Xeon).", "optB88-vdW single point on a slab in our DFT code, with a search for lower electronic states, 2 runs (93 to 100 atoms): 31 to 73 s each on 16 vCPUs (AMD EPYC, Intel Xeon).", "RPBE single point on a slab in our DFT code, with a search for lower electronic states, 2 runs (93 to 100 atoms): 34 to 137 s each on 16 vCPUs (AMD EPYC, Intel Xeon).", "rev-vdW-DF2 force constants of an adsorbate by finite differences in our DFT code, 2 runs (100 atoms): 235 to 656 s each on 16 vCPUs (AMD EPYC, Intel Xeon)."]}